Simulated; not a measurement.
{"formula": "ZrVSe4", "space_group": "C2/m", "property": "electric field gradients and quadrupole couplings", "method": {"name": "r²SCAN+rVV10", "program": "dft", "known_error": "In our tests on 74 crystals, none a known magnet or with a U, 83 quadrupole couplings lay typically 10% from the measured ones, but small ones can be far off, and in four salts with nearly degenerate d orbitals Fe's Mössbauer splittings were mostly 1.6 to 3 times too large."}, "notes": ["The gradients are for atoms at rest. Vzz is the tensor's principal value of largest size. A coupling is the size of eQVzz/h, for the isotope's tabulated quadrupole moment Q (Stone, IAEA, INDC(NDS)-0833, 2021). A site's number counts its element's sites in the structure's order.", "The gradients are those of the magnetic state, whose order, uneven filling of the orbitals or slight distortion can give a site a gradient or an asymmetry that the structure's symmetry forbids. Where it makes a site's atoms differ, the largest is given. An NQR line leaves out the hyperfine field of that order, which would split it.", "The remaining notes are on the crystal's structure and ground state.", "Without a U, r²SCAN+rVV10 can turn an insulating sulfide or selenide with moments into a metal, as r²SCAN did GaV₄S₈ in our tests, though most such metals had no gap in HSE06 either.", "r²SCAN+rVV10 can give a metal moments that are too large, or that the real one lacks, and can choose the wrong order."], "caution": "Some of these results are doubtful; see the notes after them.", "values": {"sites": {"Zr": {"Vzz_1e21_V_per_m2": -4.42, "asymmetry": 0.73, "isotope": "91Zr", "quadrupole_coupling_size_MHz": 18.8, "highest_NQR_line_MHz": 5.2}, "V": {"Vzz_1e21_V_per_m2": -2.61, "asymmetry": 0.55, "Vzz_axis": "at 74° to its shortest bond (to Se)", "isotope": "51V", "quadrupole_coupling_size_MHz": 3.28, "highest_NQR_line_MHz": 0.681}, "Se1": {"Vzz_1e21_V_per_m2": -5.79, "asymmetry": 0.5}, "Se2": {"Vzz_1e21_V_per_m2": 7.73, "asymmetry": 0.23}}}, "structure": {"cell": {"a": 13.745, "b": 3.616, "c": 6.25, "beta": 116.8}, "sites": [["Zr", "2a", 0, 0, 0], ["V", "2d", 0, 0.5, 0.5], ["Se", "4i", 0.124, 0, 0.7731], ["Se", "4i", 0.3702, 0, 0.693]], "relaxed_in": "r²SCAN+rVV10", "starting_structure": "a calculated one from the Alexandria database"}, "ground_state": {"method": "r²SCAN+rVV10", "program": "dft", "energy_above_hull_meV_per_atom": 78, "magnetic_order": "ferromagnetic", "kind_of_order_is_decided_in_this_method": false}, "notes_on_the_results": {"notes": ["By Löwdin's projections, V's d orbitals hold 3.68 electrons, and dxy + dx²−y² − (dxz + dyz)/2 − dz² is −0.28, with z along the axis of Vzz. These counts move charge from anions to cations, so they compare only between sites with like neighbours, and to about 0.03 electron. A positive imbalance makes Vzz more positive, but uneven p orbitals, which aren't counted, often outweigh it.", "At Zr, Se1 and Se2, a coarser mesh of k-points may change the gradient by up to a quarter, or by 0.04 × 10²¹ V/m² where it is small.", "The remaining notes are on the crystal's structure and ground state.", "The magnetic order is undecided, since the lowest states are too close to rank with confidence."]}, "run_times": {"this_property": ["r²SCAN+rVV10 single point with electric field gradients, 2 runs (6 atoms, spin-polarised): 71 s (1,500 k-points) and 1.9 min (3,000 k-points) on 16 vCPUs (AMD EPYC).", "r²SCAN+rVV10 single point (6 atoms, 648 k-points, spin-polarised): 37 s on 16 vCPUs (AMD EPYC).", "Together these used 60 vCPU-minutes."]}}